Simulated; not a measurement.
{"formula": "KSrBP2O8", "space_group": "Cc", "property": "band gap", "method": {"name": "HSE06, without phonons or spin–orbit coupling, but for the values that name the coupling", "program": "dft"}, "notes": ["Coordinates of k are in the reciprocal axes of the conventional cell."], "structure": {"cell": {"a": 9.974, "b": 10.058, "c": 8.453, "beta": 123.05}, "sites": [["K", "4a", 0, 0.0822, 0], ["Sr", "4a", 0.0953, 0.3044, 0.4827], ["B", "4a", 0.4158, 0.1486, 0.223], ["P", "4a", 0.2445, 0.3465, 0.9714], ["P", "4a", 0.3459, 0.0706, 0.4883], ["O", "4a", 0.073, 0.2869, 0.8284], ["O", "4a", 0.1682, 0.0803, 0.4043], ["O", "4a", 0.2384, 0.4892, 0.0195], ["O", "4a", 0.3001, 0.2575, 0.1504], ["O", "4a", 0.344, 0.3228, 0.8887], ["O", "4a", 0.3814, 0.0583, 0.3291], ["O", "4a", 0.4386, 0.182, 0.6247], ["O", "4a", 0.4136, 0.071, 0.0755]], "relaxed_in": "r²SCAN", "starting_structure": "a calculated one from the Materials Project"}, "values": {"band_gap_eV": 7.25, "gap_type": "indirect", "valence_top_at": "zone-boundary point k = (0, 1, 0)", "conduction_bottom_at": "Γ", "least_direct_gap_eV": 7.3, "least_direct_gap_at": "Γ", "band_gap_with_spin_orbit_eV": 7.25}, "ground_state": {"method": "r²SCAN", "program": "dft", "energy_above_hull_meV_per_atom": 0, "band_gap_eV": 6.11, "magnetic_order": "none"}, "notes_on_the_results": {"notes": ["Spin–orbit coupling doesn't change the gap in r²SCAN on this structure, and so is taken not to change HSE06's."], "on_the_method": {"known_error": "In our tests on 19 crystals other than halides to which it gave over 6 eV, HSE06 missed the measured gap, mostly an edge of absorption, by 0.65 eV on average, and was usually too narrow."}}, "run_times": {"this_property": ["HSE06 single point with band energies (26 atoms, 16 k-points, bands at 2 k-points): 20 s on 16 vCPUs (AMD EPYC).", "r²SCAN+SOC single point with band energies (26 atoms, 32 k-points, with a search for the band edges over many further k-points): 81 s on 16 vCPUs (AMD EPYC).", "Together these used 27 vCPU-minutes.", "Of these, the runs added for a study of the band edges with spin–orbit coupling (methods run: r²SCAN+SOC) used 22 vCPU-minutes.", "A calculation may also rest on runs that weren't added for it."]}}